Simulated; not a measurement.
{"formula": "NaVO3", "space_group": "C2/c", "property": "relaxed structure and ground state", "method": {"name": "rev-vdW-DF2", "program": "VASP 6.6.1", "in_general": "The crystal is relaxed with density functional theory in VASP, a plane-wave PAW code, using rev-vdW-DF2, a nonlocal van der Waals functional, with spin. DFT starts from a learned potential's guess (PET-MAD or PET-OMat) where that lies near the starting structure, and from the starting structure too where the guess goes far. A few collinear magnetic orders are tried wherever a moment survives, and the relaxation keeps the starting symmetry unless such an order lowers it. All this is at 0 K, for perfectly ordered crystals, without zero-point energy, spin–orbit coupling or a Hubbard U. VASP gives the energies, forces and stresses, and our own optimiser moves the atoms and the cell, with the stress corrected for the finite cutoff.", "caveats": ["It was published in Cc, but has C2/c within 0.1 Å."]}, "structure": {"cell": {"a": 10.668, "b": 9.49, "c": 5.911, "beta": 109.57}, "sites": [["Na", "4e", 0, 0.0877, 0.25], ["Na", "4e", 0, 0.7153, 0.25], ["V", "8f", 0.2073, 0.4104, 0.2324], ["O", "8f", 0.1278, 0.1005, 0.6667], ["O", "8f", 0.1425, 0.2517, 0.1738], ["O", "8f", 0.1476, 0.4967, 0.4498]], "relaxed_in": "rev-vdW-DF2", "starting_structure": "a measured one from the Crystallography Open Database", "before_relaxation": {"space_group": "Cc", "cell": {"a": 10.494, "b": 9.434, "c": 5.863, "beta": 108.8}, "sites": [["Na", "4a", 0, 0.088, 0], ["Na", "4a", 0, 0.295, 0.5], ["V", "4a", 0.2076, 0.4102, 0.9887], ["V", "4a", 0.2925, 0.0897, 0.5109], ["O", "4a", 0.127, 0.099, 0.414], ["O", "4a", 0.143, 0.252, 0.933], ["O", "4a", 0.147, 0.494, 0.213], ["O", "4a", 0.352, 0.008, 0.292], ["O", "4a", 0.356, 0.247, 0.574], ["O", "4a", 0.373, 0.399, 0.085]]}}, "values": {"volume_Å3_per_atom": 14.1, "density_g_per_cm3": 2.87, "formation_energy_eV_per_atom": -2.436, "band_gap_eV": 3.17, "least_direct_gap_eV": 3.2, "magnetic_order": "none"}, "measured": ["Measured at an unlisted temperature, in space group Cc: a = 10.494 Å, b = 9.434 Å, c = 5.863 Å and β = 108.80° (Ferroelectrics 9, 49, 1975; COD 1536810). The relaxed volume is 2.6% larger. The relaxed crystal is more symmetric than the measured one: its cell's shape differs by strains of up to 1.0%, and its atoms are displaced by up to 0.10 Å."], "notes_on_the_results": {"notes": ["Relaxed NaVO₃: space group C2/c, 20 atoms in the primitive cell, 14.10 Å³ per atom, 2.87 g/cm³", "The crystal began in space group Cc with 20 atoms in the primitive cell, and ended within 0.03 Å of this higher symmetry.", "Neighbours: Na1 has 6 O (2 at 2.32, 2 at 2.39 and 2 at 2.40 Å) [NaO₆ octahedron, angles 84 to 96°]. Na2 has 6 O (2 at 2.37, 2 at 2.48 and 2 at 2.63 Å). V has 4 O (1 at 1.64, 1 at 1.66 and 2 at 1.81 Å) [VO₄ tetrahedron, uneven bonds, angles 105 to 111°]. O1 has 1 V at 1.66 Å and 3 Na (1 at 2.37, 1 at 2.39 and 1 at 2.40 Å). O2 has 1 V at 1.64 Å and 2 Na at 2.32 and 2.48 Å. O3 has 2 V at 1.81 Å (141° apart) and 1 Na at 2.63 Å. The shortest Na–V distance is 3.20 Å, Na–Na 3.39 Å and V–V 3.41 Å.", "DFT ends in this structure both from the starting structure and from a learned potential's guess.", "Formation energy: −2.436 eV per atom, from bcc Na (space group Im-3m), bcc V (space group Im-3m) and O₂ molecules.", "Magnetism: no moments survive from a start with parallel spins.", "Band gap (rev-vdW-DF2): 3.17 eV, indirect, from Γ to a point near k = (0.65, 0, −0.19). The least direct gap is 3.20 eV, at a point near k = (0.17, 0, −0.22). Here k is in the reciprocal axes of the conventional cell."]}, "run_times": {"this_calculation": ["VASP, rev-vdW-DF2 single point, 2 runs (20 atoms, 18 k-points, spin-polarised, light settings): 76 to 91 s each on 32 vCPUs (AMD EPYC).", "The learned potential PET-OMat, finite-difference Hessian to precondition DFT's relaxation, 3 runs (20 atoms): 11 to 13 s each on 4 vCPUs (AMD EPYC), summing to 36 s.", "VASP, rev-vdW-DF2 relaxation, 3 runs (20 atoms): from 5.2 min (12 k-points, 8 steps) to 7.8 min (75 k-points, 5 steps) on 32 vCPUs (AMD EPYC), summing to 20 min.", "VASP, rev-vdW-DF2 single point with band energies (20 atoms, 36 k-points, bands at 124 k-points): 5.3 min on 32 vCPUs (AMD EPYC).", "Together these used 15 vCPU-hours."]}}